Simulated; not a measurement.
{"formula": "Na2ScNpS4", "space_group": "P2/m", "property": "effective masses", "method": {"name": "r²SCAN without spin–orbit coupling or phonons, as the bare bands' conductivity masses, averaged over each edge's carriers at 300 K", "program": "The DFT code and BoltzTraP2 26.3.1", "known_error": "We have no test on magnets or on f bands, whose masses depend strongly on the functional."}, "notes": ["A carrier's mass is the harmonic mean over directions.", "The distance to the next band is the least at one k-point, among the states within 0.1 eV of the edge.", "A density-of-states mass is that of one band with both spins which would hold as many carriers.", "The moments are held in their order, which a real crystal may have lost at 300 K. Another order, even of nearly the same energy, can halve or double a heavy mass.", "Values are capped at 50 mₑ. A heavier mass is only rough, and the interpolation's noise can make it far too light.", "In reality an actinide's 5f bands are much changed by spin–orbit coupling and by correlation, which are left out, so the figures for any edge that is made of them are only a rough guide.", "Coordinates of k are in the reciprocal axes of the conventional cell.", "The remaining notes are on the crystal's structure and ground state.", "A partly filled 5f shell has several states in r²SCAN, and a calculation can end in one that is up to 0.1 eV per atom above the lowest, with another gap and another ranking of the magnetic orders.", "The ground state's moments on neptunium are the spins alone, without the orbital moments that spin–orbit coupling brings. The real moments on neptunium, and their order, may be quite different, or they may vanish.", "r²SCAN puts the filled 5f levels of neptunium too high and the empty ones too low, so the real gap may be much wider than r²SCAN's.", "With spin–orbit coupling a gap in r²SCAN is usually too narrow, so it needn't be nearer the real one than the gap without.", "r²SCAN can choose the wrong magnetic order, or give one to a crystal that really has none."], "caution": "Some of these results are doubtful; see the notes after them.", "structure": {"cell": {"a": 6.813, "b": 3.928, "c": 6.988, "beta": 108.93}, "sites": [["Na", "1a", 0, 0, 0], ["Na", "1e", 0.5, 0.5, 0], ["Sc", "1f", 0, 0.5, 0.5], ["Np", "1g", 0.5, 0, 0.5], ["S", "2m", 0.2254, 0, 0.7212], ["S", "2n", 0.2392, 0.5, 0.2711]], "relaxed_in": "r²SCAN", "starting_structure": "a calculated one from the Alexandria database"}, "values": {"electron_mass_mₑ": 0.58, "electron_masses_by_direction_mₑ": {"along b": 0.36, "at 4° from a": 0.63, "at 4° from the normal to the ab plane": 1.2}, "electron_density_of_states_mass_mₑ": 0.54, "effective_density_of_conduction_states_at_300_K_per_cm3": 9.9e+18, "conduction_bottom_at": "zone-boundary point k = (0.5, 0.5, −0.5)", "distance_to_the_next_conduction_band_of_its_spin_eV": 0.09, "distance_to_the_conduction_bottom_of_the_other_spin_eV": 0.22, "hole_mass_mₑ": 0.75, "hole_masses_by_direction_mₑ": {"along b": 0.25, "at 7° from a": 15, "at 7° from the normal to the ab plane": "over 50"}, "hole_density_of_states_mass_mₑ": 2.3, "effective_density_of_valence_states_at_300_K_per_cm3": 8.6e+19, "valence_top_at": "zone-boundary point k = (0, 0, 0.5)", "distance_to_the_next_valence_band_of_its_spin_eV": 0.27, "distance_to_the_valence_top_of_the_other_spin_eV": 2.16}, "ground_state": {"method": "r²SCAN", "program": "dft", "energy_above_hull_meV_per_atom": 25, "magnetic_order": "ferromagnetic", "kind_of_order_is_decided_in_this_method": false}, "notes_on_the_results": {"notes": ["Spin–orbit coupling, which is left out, takes much of r²SCAN's gap, so the real masses may be far from these, and even several times lighter.", "Holes, whose edge lies at the zone-boundary point k = (0, 0, 0.5): 0.25 mₑ along b, 14.6 at 7° from a and 92 at 7° from the normal to the ab plane, with a harmonic mean of 0.75. Their density-of-states mass, that of one band with both spins which would hold as many carriers as all their valleys do, is 2.28 mₑ. At the edge's own wavevector, the next band of its spin lies 0.48 eV lower. Among the states within 0.1 eV of the edge, that vertical distance falls to about 0.27 eV. The other spin's edge lies about 2.16 eV lower.", "The gap of these bands, 0.21 eV, is well under HSE06's, 1.03, so a light band's mass is probably too light.", "The remaining notes are on the crystal's structure and ground state.", "The magnetic order is undecided, since the states that were compared may fill their orbitals differently."]}, "run_times": {"this_property": ["r²SCAN single point with band energies, 5 runs (8 atoms, 240 k-points, spin-polarised): from 23 s (bands at 91 k-points) to 71 s (bands at 320 k-points) on 16 vCPUs (Intel Xeon), summing to 4.2 min.", "BoltzTraP2, band interpolation and Boltzmann transport (8 atoms, 6 bands, 591 irreducible k-points): 6 s on 4 vCPUs (AMD EPYC).", "Together these used 67 vCPU-minutes."]}}